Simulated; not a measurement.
{"formula": "Mo4O11", "space_group": "Cc", "property": "relaxed structure and formation energy", "method": {"name": "r²SCAN+U (U = 2.7 eV on Mo)", "program": "dft", "known_error": "On oxides and halides with a U in our tests, it missed measured formation enthalpies by 0.03 eV per atom and volumes by 1% on average. Its competing phases and elements may have used any of our builds. Put on one zero, their energies agreed within 0.13 meV per atom in nine of ten, but about one magnetic run in fifty ended in another state."}, "notes": ["A learned potential took the relaxation's first steps, and DFT finished it. No distortion of lower symmetry was looked for, except any that an order of spins or orbitals brings, so the crystal may be unstable against one.", "The hull is built from a list of measured and predicted phases of these elements, in the same method. Most of those were relaxed by a learned potential and then loosely by DFT, which in a few left the potential's cell as it was.", "The energies of the metals with a U, and of O₂, F₂ and Cl₂, each have a shift that is fitted to measured formation enthalpies.", "A label such as Mo1 counts that element's sites, in the structure's order.", "The formation energy is relative to Mo's fitted energy and O₂'s fitted energy.", "The gap in r²SCAN+U may be too narrow, but a U on Mo or W can also open a gap in a crystal that is really a metal.", "r²SCAN+U can choose the wrong magnetic order, or give one to a crystal that really has none.", "With a U, an order of the d orbitals can distort a crystal far more than it really does."], "caution": "Some of these results are doubtful; see the notes after them.", "structure": {"cell": {"a": 13.581, "b": 11.024, "c": 24.73, "beta": 93.73}, "sites": [["Mo", "4a", 0.0004, 0.0032, 0], ["Mo", "4a", 0, 0.4968, 0.5], ["Mo", "4a", 0.0056, 0.2441, 0.3236], ["Mo", "4a", 0.0056, 0.2527, 0.8237], ["Mo", "4a", 0.1637, 0.2468, 0.2036], ["Mo", "4a", 0.1637, 0.2542, 0.7037], ["Mo", "4a", 0.1646, 0.494, 0.3824], ["Mo", "4a", 0.1666, 0.0058, 0.8832], ["Mo", "4a", 0.1731, 0.24, 0.557], ["Mo", "4a", 0.1731, 0.2615, 0.057], ["Mo", "4a", 0.332, 0.4918, 0.266], ["Mo", "4a", 0.3335, 0.2572, 0.9378], ["Mo", "4a", 0.3336, 0.0079, 0.7662], ["Mo", "4a", 0.3336, 0.243, 0.4379], ["Mo", "4a", 0.4896, 0.0114, 0.6467], ["Mo", "4a", 0.4916, 0.4887, 0.1463], ["O", "4a", 0.0514, 0.3492, 0.1574], ["O", "4a", 0.0529, 0.1509, 0.6576], ["O", "4a", 0.0706, 0.1218, 0.8465], ["O", "4a", 0.0712, 0.3789, 0.3478], ["O", "4a", 0.0722, 0.3936, 0.6636], ["O", "4a", 0.0735, 0.1068, 0.1639], ["O", "4a", 0.0807, 0.247, 0.2561], ["O", "4a", 0.0811, 0.26, 0.7563], ["O", "4a", 0.0835, 0.0066, 0.948], ["O", "4a", 0.0828, 0.4933, 0.4483], ["O", "4a", 0.0845, 0.1308, 0.3526], ["O", "4a", 0.0849, 0.3703, 0.8538], ["O", "4a", 0.0894, 0.3566, 0.5403], ["O", "4a", 0.0907, 0.1437, 0.0394], ["O", "4a", 0.1113, 0.4008, 0.0467], ["O", "4a", 0.1124, 0.0999, 0.5459], ["O", "4a", 0.2179, 0.2471, 0.1261], ["O", "4a", 0.2181, 0.2537, 0.6261], ["O", "4a", 0.2283, 0.1206, 0.7213], ["O", "4a", 0.2291, 0.3809, 0.2198], ["O", "4a", 0.2456, 0.1332, 0.2267], ["O", "4a", 0.2465, 0.3683, 0.7253], ["O", "4a", 0.2481, 0.1451, 0.9141], ["O", "4a", 0.2491, 0.3552, 0.4131], ["O", "4a", 0.2489, 0.4942, 0.3182], ["O", "4a", 0.251, 0.0056, 0.8185], ["O", "4a", 0.2629, 0.1129, 0.42], ["O", "4a", 0.2631, 0.387, 0.9187], ["O", "4a", 0.2717, 0.2489, 0.5144], ["O", "4a", 0.2722, 0.2561, 0.0145], ["O", "4a", 0.3895, 0.0044, 0.6888], ["O", "4a", 0.3924, 0.4953, 0.1882], ["O", "4a", 0.4004, 0.3594, 0.2833], ["O", "4a", 0.4024, 0.1401, 0.783], ["O", "4a", 0.4154, 0.3941, 0.789], ["O", "4a", 0.4165, 0.1164, 0.9772], ["O", "4a", 0.417, 0.1063, 0.2887], ["O", "4a", 0.4172, 0.2438, 0.3846], ["O", "4a", 0.4168, 0.2534, 0.8845], ["O", "4a", 0.417, 0.384, 0.4771], ["O", "4a", 0.4346, 0.1312, 0.4829], ["O", "4a", 0.4348, 0.3694, 0.9824], ["O", "4a", 0.4446, 0.0021, 0.0779], ["O", "4a", 0.4468, 0.4975, 0.577]], "relaxed_in": "r²SCAN+U (U = 2.7 eV on Mo)", "before_relaxation": {"source": "a measured one from the Crystallography Open Database", "space_group": "P2_1/c", "cell": {"a": 6.701, "b": 5.439, "c": 24.54, "beta": 94.28}, "sites": [["Mo", "4e", 0.0041, 0.2262, 0.3369], ["Mo", "4e", 0.314, 0.7143, 0.0433], ["Mo", "4e", 0.3343, 0.2294, 0.2209], ["Mo", "4e", 0.3429, 0.7369, 0.3983], ["O", "4e", 0.123, 0.7324, 0.0876], ["O", "4e", 0.1361, 0.041, 0.6822], ["O", "4e", 0.1678, 0.2292, 0.2815], ["O", "4e", 0.173, 0.5164, 0.3722], ["O", "4e", 0.173, 0.5499, 0.6899], ["O", "4e", 0.2138, 0.0121, 0.38], ["O", "4e", 0.2189, 0.7447, 0.4749], ["O", "4e", 0.4262, 0.0772, 0.5519], ["O", "4e", 0.4852, 0.0034, 0.7488], ["O", "4e", 0.493, 0.229, 0.1539], ["O", "4e", 0.4932, 0.5588, 0.5616]]}}, "values": {"formation_energy_eV_per_atom": -1.929, "energy_above_hull_meV_per_atom": 4, "band_gap_eV": 0.68, "gap_is_direct": false, "least_direct_gap_eV": 0.72, "density_g_per_cm3": 4.03, "volume_Å3_per_atom": 15.39, "magnetic_order": "ferrimagnetic", "kind_of_order_is_decided_in_this_method": true, "net_moment_μB_per_formula_unit": 0.5, "dimensions_of_bonding": 3, "is_polar": true, "nearest_neighbours_Å": {"Mo–O": 1.75}, "neighbours": {"Mo1, Mo2, Mo5, Mo6, Mo11, Mo12, Mo13 and Mo14": "6 O (3 at 1.75 to 1.79 and 3 at 2.08 to 2.18 Å) [MoO₆ octahedron, uneven bonds, angles 77 to 103°]", "Mo3 and Mo4": "6 O at 1.76 to 2.12 Å [MoO₆ octahedron, uneven bonds, angles 83 to 101°]", "Mo7 and Mo8": "6 O at 1.95 to 2.04 Å [MoO₆ octahedron]", "Mo9, Mo10, Mo15 and Mo16": "4 O at 1.75 to 1.79 Å [MoO₄ tetrahedron]", "O1, O2, O3, O5, O6, O7, O8, O13, O14, O15, O16, O19, O20, O21, O22, O23, O27, O28, O29, O30, O31, O32, O33, O34, O36, O40, O41 and O42": "2 Mo (1 at 1.75 to 1.77 and 1 at 2.00 to 2.18 Å) (148 to 172° apart)", "O4, O12, O38 and O39": "2 Mo at 1.79 to 1.99 Å (166 to 178° apart)", "O9, O10, O11, O24, O25, O26, O35 and O37": "2 Mo (1 at 1.76 to 1.77 and 1 at 1.99 to 2.12 Å) (173 to 176° apart)", "O17, O18, O43 and O44": "2 Mo (1 at 1.78 to 1.79 and 1 at 2.08 to 2.11 Å) (139° apart)"}, "shortest_distances_of_other_pairs_Å": {"Mo–Mo": 3.63}, "lowest_mixture_of_other_formulas": [{"formula": "Mo9O26", "space_group": "P2/c", "share_of_atoms": 0.875, "formation_energy_eV_per_atom": -1.916, "structure_is_from": "the Materials Project"}, {"formula": "MoO2", "space_group": "P4_2/mnm", "share_of_atoms": 0.125, "formation_energy_eV_per_atom": -2.052, "structure_is_from": "the Materials Project"}], "energy_above_that_mixture_meV_per_atom": 4}, "measured": ["Measured at an unlisted temperature, in space group P2_1/c: a = 6.701 Å, b = 5.439 Å, c = 24.540 Å and β = 94.28° (Arkiv foer Kemi 21, 365, 1963; COD 1527634). The relaxed volume is 3.6% larger. The relaxed crystal is less symmetric than the measured one: its cell's shape differs by strains of up to 0.6%, and its atoms are displaced by up to 0.20 Å. The measured crystal has half as many atoms in its primitive cell.", "Measured on Mo4O11 (mP60, P21/c): formation enthalpy -2834 kJ/mol, or -1.9579 eV/atom (single crystal, 298.15 K, derived from peritectic phase equilibrium).", "Measured on Mo4O11 (phase not stated): formation enthalpy -2809.3 kJ/mol (298 K).", "Measured on Mo4O11 (mP60, P21/c): formation enthalpy -2834 kJ/mol (single crystal, 298.15 K, derived from peritectic phase equilibrium).", "Measured on Mo4O11 (Pna21): volume 15.03 Å³/atom (diffraction)."], "notes_on_the_results": {"notes": ["The crystal's structure is within 0.1 Å of space group Pc.", "The crystal's relaxation began in space group P2_1/c with 60 atoms in the primitive cell, and didn't keep that symmetry.", "Through its 4 to 6 O, each Mo shares corners with 4 to 6 Mo (Mo–O–Mo 139 to 178°).", "Another structure of this formula, a measured one (COD 1527635) in space group Pnma, lies 4 meV per atom above the crystal, which counts as a tie, and has nearly the same volume.", "Against the structure on which the magnetic orders were first compared, the lowest one's relaxation shifts atoms by up to 0.13 Å.", "Occupations of the d shells' natural orbitals, out of 1 for each spin, with U = 2.7 eV on Mo: Mo13, majority 0.44, 0.43, 0.40, 0.39, 0.36 and minority 0.40, 0.39, 0.38, 0.35, 0.33; Mo11, majority 0.42 × 2, 0.39, 0.38, 0.35 and minority 0.42, 0.40, 0.39, 0.38, 0.36; Mo14, majority 0.43, 0.41, 0.40, 0.38, 0.36 and minority 0.43 × 2, 0.38 × 2, 0.32; Mo12, majority 0.43, 0.42, 0.40, 0.38 × 2 and minority 0.42 × 2, 0.38 × 2, 0.31. Other sites are left out.", "The electrons with a U may settle in several states, and this is the lowest that a search found in this cell. The orbitals with a U have less symmetry than the starting structure, and the atoms were free to follow.", "The band gap runs from the top of the valence bands at the zone-boundary point k = (0.5, 0.5, 0) in the majority spin to the bottom of the conduction bands at Γ in the other. The least direct gap within one spin lies at the zone-boundary point k = (0.5, 0.5, 0). Here k is in the reciprocal axes of the conventional cell."]}, "run_times": {"relaxation_and_ground_state": ["The learned potential PET-MAD, first guess at the structure, which DFT may not use (60 atoms): 26 s on 4 vCPUs (AMD EPYC).", "r²SCAN+U single point, 29 runs: from 25 s (60 atoms, 18 k-points, light settings) to 4.9 min (120 atoms, 24 k-points, spin-polarised) on 16 vCPUs (AMD EPYC), summing to 47 min.", "r²SCAN+U single point (120 atoms, 32 k-points, spin-polarised): 5.2 min on 32 vCPUs (AMD EPYC).", "r²SCAN+U search for the lowest filling of the orbitals, 3 runs (spin-polarised, light settings): from 2.7 min (120 atoms, 4 k-points) to 25 min (60 atoms, 9 k-points) on 16 vCPUs (AMD EPYC), summing to 38 min.", "r²SCAN+U single point, 2 runs (spin-polarised): 1.8 min (60 atoms, 18 k-points) and 7.3 min (120 atoms, 9 k-points, light settings) on 16 vCPUs (AMD EPYC).", "r²SCAN+U relaxation, 7 runs: from 1.8 min (60 atoms, 50 k-points, 9 steps) to 15 min (120 atoms, 15 k-points, spin-polarised, 11 steps) on 16 vCPUs, summing to 56 min.", "r²SCAN+U single point with band energies, 2 runs (120 atoms, 24 k-points, spin-polarised): 8.4 min (bands at 22 k-points) and 10 min (bands at 42 k-points) on 16 vCPUs (AMD EPYC).", "Together these used 48 vCPU-hours."]}}